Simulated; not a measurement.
{"formula": "BP", "crystal": "BP", "space_group": "F-43m", "property": "how much a point defect lowers the lattice thermal conductivity", "of": {"defect": "Ni between the atoms", "charge": 0, "unpaired_electrons": 0, "masses_amu": {"Ni": 58.7}, "1e20_per_cm3_as_percent_of_the_atoms": 0.12}, "series": ["Defects between the atoms in BP, at a charge of 0, as scatterers of heat", "Ni between the atoms in BP, at each charge, as a scatterer of heat", "Ni between the atoms in different crystals, at a charge of 0, as a scatterer of heat"], "method": {"programs": "VASP 6.6.1 for the forces, phono3py 4.13 for three-phonon scattering and the Boltzmann equation, FourPhonon 1.3 for four-phonon scattering, and our own scripts for the sum over the three lowest branches, isotope scattering (by Tamura's formula), relaxations, force constants and T-matrix", "steps": ["The defect's spin and starting structure were taken from a separate search of ours in VASP, among several structures.", "It was relaxed in r²SCAN in supercells of 64 and 216 sites, and from r²SCAN's structure in HSE06 and in PBEsol in 64, each at that method's own lattice constants. Since one k-point can distort a defect in the small supercell, r²SCAN relaxed it there with 4 symmetric ones, and the force that one alone then leaves was taken out of the other two methods' relaxations. Its distances and stretching constants are given for the large supercell in r²SCAN, and for the small one in the other two.", "In each of those, force constants were calculated for the guest and its first neighbours, and for any far-moved or spin-bearing atoms and their neighbours, by moves of ±0.02 Å, with symmetry used for equivalent atoms. HSE06 and PBEsol take the change from the small supercell to the large one from r²SCAN. Further out, to about 9 Å, the change in the force constants comes from the defect's strain and the pure crystal's third-order constants.", "Each phonon's rate of scattering is the T-matrix's, which holds to all orders for one defect in an endless crystal (after Mingo and others, 2010). It's averaged over the defect's orientations, multiplied by the concentration, and added to the phonon's other rates. A rate that is given for a frequency is a weighted mean over the phonons within about 12% of it, each scaled to it as the fourth power (or within about 20% and as the square, for the pure crystal's). So near a sharp resonance it can be far from the rate at that very frequency. Mass and bonds interfere, so their separate parts don't add up to the whole. A resonance here is a frequency at which one scattering channel's phase shift rises through an odd multiple of π/2, where that channel scatters as strongly as it can. It may be sharp or very broad, and is counted only if the shift goes on by at least 0.1π before it falls back. The shifts are found with the crystal's spectrum smoothed over about 0.2% of its highest frequency, so a resonance that needs a sharper feature of that spectrum, such as a flat band's edge, isn't counted. In 200 tests on coarser grids of frequencies and wavevectors, 96% gave the same result within 3%. In the others the lowest resonance moved by up to 60%, or was found on only one grid.", "The pure crystal was relaxed in each method, at 0 K and with no thermal expansion. HSE06's was relaxed in r²SCAN with the hybrid's change in the forces and stress added, as found in a supercell of 64 atoms.", "Its harmonic force constants come from moving each atom by ±0.02 Å, in r²SCAN in a supercell of 216 atoms. HSE06's and PBEsol's are those, plus the method's own difference from r²SCAN in 64 atoms. Each supercell has one k-point, away from Γ, and a cutoff of 420 eV. The dipoles' long-range part has VASP's Born charges in PBEsol, and the electronic permittivity in r²SCAN from our DFT code.", "Its third- and fourth-order constants were fitted to the forces in small, randomly shaken supercells, in r²SCAN and in PBEsol. HSE06 has no fit of its own. It takes r²SCAN's, with the third order multiplied by 1.04, the ratio of the two methods' cubic forces in one shaken supercell.", "The conductivity is the lattice's alone, with three-phonon, four-phonon and natural isotope scattering, and is a mean over directions unless one is named. Relaxation times were summed over a mesh of 29,791 wavevectors, except in the three lowest branches, which our own script summed over 6,000 distinct ones that crowd towards Γ. There the three- and four-phonon rates are interpolated, with the three-phonon ones near Γ calculated on meshes two and four times as fine. For longer waves than were calculated, both are taken to fall as the square of the frequency. What the full solution of the Boltzmann equation adds to the relaxation times' result was taken from a mesh of 9,261 wavevectors, and the tunnelling between branches was added."], "known_error": "This method missed our pass mark against measurements at 300 K. For 11 impurities that give few free carriers, r²SCAN's added thermal resistivity is typically off by a factor of 1.6, either way, where the mark was 1.5. The worst three are off by 2.5 to 3, and the conductivity itself typically by 22%. Of 21 pairs of their samples that differ clearly, 15 are in the right order. A twelfth impurity gave no result. No interstitial is in that check. The change in the force constants is cut off beyond the nearest atoms, in every method alike. Against r²SCAN's own forces for a frozen sound wave, on ten dopants, that put the bonds' part of the scattering off by about 10% in the middle of the acoustic band, and by a typical factor of 1.5 (2.7 at worst) at the lowest frequencies tested, either way. Against published calculations of 12 defects, r²SCAN's added resistivity is within 40% for nine. For three shallow dopants it's about two to four times smaller than theirs, which we haven't explained."}, "results": {"r²SCAN": {"mean_conductivity_at_300_K_W_per_m_K": {"pure": 452, "1e17 per cm³": 449, "1e18 per cm³": 437, "1e19 per cm³": 378, "1e20 per cm³": 213, "1e21 per cm³": 64.9}, "defects_per_cm3_that_lower_it_by": {"a tenth": 4.7e+18, "half": 8.6e+19}, "with_1e20_defects_per_cm3": {"fall_at_300_K_percent": 53, "added_thermal_resistivity_at_300_K_m_K_per_kW": 2.5, "conductivity_at_300_K_with_part_of_the_scattering_W_per_m_K": {"the change of the bonds alone, as if the guest had no mass": 214}, "other_conductivities_W_per_m_K": {"at 200 K": {"pure": 903, "with_defects": 305}, "at 400 K": {"pure": 297, "with_defects": 165}, "at 600 K": {"pure": 177, "with_defects": 116}, "with boundaries that limit free paths to 20 nm, at 300 K": {"pure": 34.1, "with_defects": 31.1}, "with boundaries that limit free paths to 100 nm, at 300 K": {"pure": 105, "with_defects": 81.5}, "with boundaries that limit free paths to 1000 nm, at 300 K": {"pure": 272, "with_defects": 151}}, "below_which_half_of_the_heat_is_carried_by_relaxation_times_at_300_K": {"frequency_THz": {"pure": 5.7}, "free_path_nm": {"pure": 540}}, "mean_scattering_rates_of_phonons_at_300_K_per_ns": {"1.5 THz": {"by_the_defects": 0.54, "by_their_bonds_alone": 0.12, "in_the_pure_crystal": 2.3}, "2 THz": {"by_the_defects": 4.2, "by_their_bonds_alone": 0.4, "in_the_pure_crystal": 4.8}, "3 THz": {"by_the_defects": 540, "by_their_bonds_alone": 2.5, "in_the_pure_crystal": 7.2}, "4 THz": {"by_the_defects": 24, "by_their_bonds_alone": 11, "in_the_pure_crystal": 6.8}, "6 THz": {"by_the_defects": 20, "by_their_bonds_alone": 110, "in_the_pure_crystal": 15}, "8 THz": {"by_the_defects": 32, "by_their_bonds_alone": 70, "in_the_pure_crystal": 36}}}, "lowest_resonance": {"frequency_THz": 2.8}, "the_guest's_neighbours": [{"to": "4 B", "distance_Å": 2.04, "stretching_constant_eV_per_Å2": 6.5}, {"to": "6 P", "distance_Å": 2.33, "stretching_constant_eV_per_Å2": 2.7}], "principal_stiffnesses_against_moving_that_atom_alone_eV_per_Å2": {"Ni": [6.2, 6.2, 6.2]}}, "HSE06": {"mean_conductivity_at_300_K_W_per_m_K": {"pure": 513, "1e17 per cm³": 510, "1e18 per cm³": 494, "1e19 per cm³": 424, "1e20 per cm³": 233, "1e21 per cm³": 71.2}, "defects_per_cm3_that_lower_it_by": {"a tenth": 4.3e+18, "half": 7.8e+19}, "with_1e20_defects_per_cm3": {"fall_at_300_K_percent": 55, "added_thermal_resistivity_at_300_K_m_K_per_kW": 2.3, "conductivity_at_300_K_with_part_of_the_scattering_W_per_m_K": {"the change of the bonds alone, as if the guest had no mass": 246}, "other_conductivities_W_per_m_K": {"at 200 K": {"pure": 1010, "with_defects": 332}, "at 400 K": {"pure": 339, "with_defects": 181}, "at 600 K": {"pure": 202, "with_defects": 128}, "with boundaries that limit free paths to 20 nm, at 300 K": {"pure": 35.3, "with_defects": 32.1}, "with boundaries that limit free paths to 100 nm, at 300 K": {"pure": 112, "with_defects": 86.2}, "with boundaries that limit free paths to 1000 nm, at 300 K": {"pure": 305, "with_defects": 163}}, "below_which_half_of_the_heat_is_carried_by_relaxation_times_at_300_K": {"frequency_THz": {"pure": 5.9}, "free_path_nm": {"pure": 550}}, "mean_scattering_rates_of_phonons_at_300_K_per_ns": {"1.5 THz": {"by_the_defects": 0.44, "by_their_bonds_alone": 0.094, "in_the_pure_crystal": 2.2}, "2 THz": {"by_the_defects": 3.2, "by_their_bonds_alone": 0.31, "in_the_pure_crystal": 4.2}, "3 THz": {"by_the_defects": 720, "by_their_bonds_alone": 1.9, "in_the_pure_crystal": 6.2}, "4 THz": {"by_the_defects": 27, "by_their_bonds_alone": 7.9, "in_the_pure_crystal": 6.6}, "6 THz": {"by_the_defects": 20, "by_their_bonds_alone": 88, "in_the_pure_crystal": 12}, "8 THz": {"by_the_defects": 33, "by_their_bonds_alone": 64, "in_the_pure_crystal": 32}}}, "lowest_resonance": {"frequency_THz": 2.9}, "the_guest's_neighbours": [{"to": "4 B", "distance_Å": 2.04, "stretching_constant_eV_per_Å2": 6.6}, {"to": "6 P", "distance_Å": 2.32, "stretching_constant_eV_per_Å2": 2.9}], "principal_stiffnesses_against_moving_that_atom_alone_eV_per_Å2": {"Ni": [6.2, 6.2, 6.2]}}, "PBEsol": {"mean_conductivity_at_300_K_W_per_m_K": {"pure": 475, "1e17 per cm³": 471, "1e18 per cm³": 452, "1e19 per cm³": 376, "1e20 per cm³": 202, "1e21 per cm³": 65.4}, "defects_per_cm3_that_lower_it_by": {"a tenth": 3e+18, "half": 6.5e+19}, "with_1e20_defects_per_cm3": {"fall_at_300_K_percent": 57, "added_thermal_resistivity_at_300_K_m_K_per_kW": 2.8, "conductivity_at_300_K_with_part_of_the_scattering_W_per_m_K": {"the change of the bonds alone, as if the guest had no mass": 240}, "other_conductivities_W_per_m_K": {"at 200 K": {"pure": 938, "with_defects": 298}, "at 400 K": {"pure": 314, "with_defects": 156}, "at 600 K": {"pure": 187, "with_defects": 110}, "with boundaries that limit free paths to 20 nm, at 300 K": {"pure": 33.5, "with_defects": 30.1}, "with boundaries that limit free paths to 100 nm, at 300 K": {"pure": 104, "with_defects": 77.6}, "with boundaries that limit free paths to 1000 nm, at 300 K": {"pure": 280, "with_defects": 140}}, "below_which_half_of_the_heat_is_carried_by_relaxation_times_at_300_K": {"frequency_THz": {"pure": 5.5}, "free_path_nm": {"pure": 600}}, "mean_scattering_rates_of_phonons_at_300_K_per_ns": {"1.5 THz": {"by_the_defects": 0.44, "by_their_bonds_alone": 0.091, "in_the_pure_crystal": 2.5}, "2 THz": {"by_the_defects": 2.8, "by_their_bonds_alone": 0.31, "in_the_pure_crystal": 4.5}, "3 THz": {"by_the_defects": 720, "by_their_bonds_alone": 1.9, "in_the_pure_crystal": 5.9}, "4 THz": {"by_the_defects": 41, "by_their_bonds_alone": 7.9, "in_the_pure_crystal": 6.4}, "6 THz": {"by_the_defects": 25, "by_their_bonds_alone": 87, "in_the_pure_crystal": 13}, "8 THz": {"by_the_defects": 38, "by_their_bonds_alone": 51, "in_the_pure_crystal": 41}}}, "lowest_resonance": {"frequency_THz": 3.0}, "the_guest's_neighbours": [{"to": "4 B", "distance_Å": 2.04, "stretching_constant_eV_per_Å2": 6.7}, {"to": "6 P", "distance_Å": 2.32, "stretching_constant_eV_per_Å2": 3.0}], "principal_stiffnesses_against_moving_that_atom_alone_eV_per_Å2": {"Ni": [6.9, 6.9, 6.9]}}}, "agreement": "At 300 K, 1e20 of these defects per cm³ lower the mean conductivity by 53% in r²SCAN, 55% in HSE06 and 57% in PBEsol. So the methods roughly agree on the added resistivity, whose largest value is 1.21 times the smallest. The lowest resonance is at 2.8 THz in r²SCAN, 2.9 THz in HSE06 and 3.0 THz in PBEsol.", "structure": {"host": {"cell_in_Å": {"r²SCAN": {"a": 4.532}, "HSE06": {"a": 4.516}, "PBEsol": {"a": 4.521}}, "sites_in_r²SCAN": [["B", "4a", 0.0, 0.0, 0.0], ["P", "4c", 0.25, 0.25, 0.25]], "starting_structure": "a measured one from the Crystallography Open Database"}, "the_guest's_place_in_r²SCAN_as_fractions_of_the_cell": [0.249, 0.249, 0.751], "nearby_atoms_in_r²SCAN_in_Å_from_the_guest_with_x_along_a_and_y_in_the_plane_of_a_and_b": [["Ni", 0.0, 0.0, 0.0], ["B", -1.18, -1.18, 1.18], ["B", 1.19, 1.19, 1.17], ["B", -1.17, 1.19, -1.18], ["B", 1.19, -1.17, -1.18], ["P", 0.0, 0.0, 2.32], ["P", -2.32, 0.0, 0.0], ["P", 0.0, -2.32, 0.0], ["P", 0.0, 2.33, 0.0], ["P", 2.33, 0.0, 0.0], ["P", 0.0, 0.0, -2.33]]}, "notes": {"on all the methods": ["These values are for this defect alone, spread at random, with no clusters or precipitates. The higher concentrations may be far more than the crystal can dissolve.", "Spin–orbit coupling is left out.", "In r²SCAN, the added resistivity at 1e20 per cm³ changes by 0.27% without the finest mesh of wavevectors, by relaxation times.", "The pure crystal's own force constants and scattering rates were calculated once beforehand, in 77 core-hours, which the runs below leave out."]}, "run_times": ["r²SCAN relaxation in VASP (65 atoms): 367 s on 32 vCPUs (Intel Xeon).", "r²SCAN relaxation in VASP, 2 runs (65 to 217 atoms): 195 to 2,943 s each on 16 vCPUs (AMD EPYC).", "r²SCAN force constants in VASP, 4 runs (65 to 217 atoms): 496 to 4,573 s each on 16 vCPUs (AMD EPYC, Intel Xeon).", "the change in the force constants, and the supercell's stability, 4 runs: 1 to 3 s each on 4 vCPUs (AMD EPYC, Intel Xeon).", "the T-matrix, and the Boltzmann equation in phono3py, 3 runs: 284 to 298 s each on 16 vCPUs (Intel Xeon).", "the scattering's phase shifts, for any resonances, 3 runs: 75 to 80 s each on 16 vCPUs (AMD EPYC, Intel Xeon).", "HSE06 relaxation in VASP (65 atoms): 668 s on 16 vCPUs (AMD EPYC).", "HSE06 force constants in VASP (65 atoms): 2,972 s on 16 vCPUs (AMD EPYC).", "PBEsol relaxation in VASP (65 atoms): 56 s on 16 vCPUs (Intel Xeon).", "PBEsol force constants in VASP (65 atoms): 187 s on 16 vCPUs (AMD EPYC)."]}